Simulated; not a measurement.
{"formula": "BaMoF5", "space_group": "C2/c", "property": "lattice thermal conductivity", "of": {"temperature_K": 300}, "method": {"name": "the phonons' Boltzmann equation by relaxation times, with three-phonon and isotope scattering but none by spins, and wave-like tunnelling between branches, on forces from r²SCAN+U", "program": "The DFT code and phono3py 4.13, with our own scripts for the force constants", "known_error": "In our tests near 300 K, some in PBEsol, crystals that were too anharmonic for this method or had imaginary modes came out at 0.3 to 4 times the measured value."}, "notes": ["The crystal is taken as perfectly ordered, and any mixing of its elements on one kind of site, as in a solid solution, would usually lower the conductivity, and greatly if their masses differ widely.", "The forces are those of the antiferromagnetic state that was calculated, at 0 K. Heat that the spins carry is left out, and so is their scattering of phonons. That scattering would lower the lattice's part, above all where the spins are disordered. In our test at 300 K, MnF₂, MnO and MnTe, and NiO and Fe₂O₃ with a U, came out at 0.7 to 1.4 times their measured conductivities, but Cr₂O₃ at 3.4 times.", "An element's sites are numbered in the order in which the structure lists them.", "Wavevectors q are in the reciprocal axes of the conventional cell.", "The remaining notes are on the crystal's structure and ground state.", "The gap in r²SCAN+U may be too narrow, but a U on Mo or W can also open a gap in a crystal that is really a metal.", "r²SCAN+U can choose the wrong magnetic order, or give one to a crystal that really has none."], "caution": "Some of these results are doubtful; see the notes after them.", "values": {"conductivity_W_per_m_K": null}, "structure": {"cell": {"a": 10.001, "b": 7.269, "c": 8.281, "beta": 114.44}, "sites": [["Ba", "4e", 0, 0.4558, 0.25], ["Mo", "4a", 0, 0, 0], ["F", "4e", 0, 0.067, 0.25], ["F", "8f", 0.0095, 0.2823, 0.9725], ["F", "8f", 0.2225, 0.019, 0.6128]], "relaxed_in": "r²SCAN+U (U = 2.7 eV on Mo)", "starting_structure": "a calculated one from the Alexandria database"}, "ground_state": {"method": "r²SCAN+U", "program": "dft", "energy_above_hull_meV_per_atom": 45, "magnetic_order": "antiferromagnetic"}, "notes_on_the_results": {"notes": ["The conductivity isn't settled, since the fitted force constants give imaginary phonons, among them one of 14i cm⁻¹ at q = (2/3, 0, −1/3) (in the Brillouin zone of C2/c), with 53% of its kinetic energy on F (35% on F3 and 11% on F1), 28% on Ba and 18% on Mo, so the crystal may be unstable at 0 K in this method, though the error from the fit or the k-points can be as large in a soft mode.", "With the imaginary modes simply left out, phono3py gives 1.1 W/(m K) at 300 K, as a mean over directions, with principal values from 0.81 to 1.4. That is by relaxation times and tunnelling, and without four-phonon scattering. It may be far off, and counts as no value. In our test in DFT, five real crystals with modes of up to 110i cm⁻¹ came out at 0.3 to 1.9 times their measured conductivities.", "Its harmonic spectrum, by frozen waves, leaves it unsettled whether any mode is imaginary. The lowest came out at 12i cm⁻¹ at q = (2/3, 0, −1/3).", "The remaining notes are on the crystal's structure and ground state.", "The crystal lies 45 meV per atom above another structure of this formula, one built by analogy with a form of BaCrF₅, in space group P2_12_12_1."]}, "run_times": {"this_property": ["Drawing of randomly displaced supercells: 2 s on 4 vCPUs (AMD EPYC).", "r²SCAN+U single point, 104 runs (spin-polarised): from 9 s (56 atoms, 2 k-points) to 34 s (70 atoms, 2×2×2 k-mesh) on 16 vCPUs, summing to 30 min.", "PBEsol+U single point (14 atoms, 45 k-points, spin-polarised): 14 s on 4 vCPUs (AMD EPYC).", "PBEsol+U single point (14 atoms, 144 k-points, spin-polarised): 13 s on 16 vCPUs (AMD EPYC).", "PBEsol+U relaxation (14 atoms, 45 k-points, spin-polarised, 5 steps): 10 s on 16 vCPUs (AMD EPYC).", "PBEsol+U single point with band energies, 2 runs (14 atoms, 144 k-points, spin-polarised): 23 s (bands at 52 k-points) and 26 s (bands at 179 k-points) on 16 vCPUs (AMD EPYC).", "PBEsol+U DFPT permittivity and Born charges with their ground state (14 atoms, 45 k-points, further k-points of its own for the field's response, spin-polarised): 51 s on 16 vCPUs (AMD EPYC).", "phono3py, harmonic phonons, after a fit of force constants to given forces (14 atoms, 630 q-points): 85 s on 16 vCPUs (AMD EPYC).", "phono3py, phonon Boltzmann transport by relaxation times with three-phonon scattering, after a fit of force constants to given forces (14 atoms, 630 q-points): 4.8 min on 16 vCPUs (AMD EPYC).", "Together these used 10 vCPU-hours."]}}